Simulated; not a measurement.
{"material": "amorphous SiO₂/largely crystalline HfO₂ with an oxide layer of 75% Ta and 25% Cs", "family": "dipole layers between amorphous silica and largely crystalline hafnia", "design": {"dopant": "Ta", "codopant": "Cs", "share": 25}, "added_cations_1e14_per_cm2": {"Cs": 1.81, "Ta": 5.44}, "method": "Learned potentials made this structure. NEP89 quenched the two films, and PET-MAD relaxed them, and then, with every mass set to 25 u, melted the middle of the stack at 5000 K, held it at 3200 K for 4.5 ps, cooled it to 1400 K in 9 ps and then to 100 K, and relaxed it. r²SCAN at 500 eV (PAW, Γ point, dipole correction) then relaxed it for up to 12 steps, towards 0.12 eV/Å. Atoms tagged 0 stayed where the potentials put them, and those tagged 2 moved as one body. The undoped stacks' and crystalline oxides' values were calculated beforehand in the DFT code, with the same PAW files. A threshold shift is the vacuum step of a blank, which is the same stack with a layer of HfO₂, less this stack's.", "check_against_measurements": "This method missed its check: for six elements, differences between mean shifts were 0.32 V off, where 0.25 was allowed and predicting no change gives 0.44. That supports a large change's direction, and not its size. The other quantities are unchecked. No measured shift was compared for Cs.", "limits": "There is no silicon channel, gate metal or fixed charge, and the layer was put at the interface by hand. The potentials have no explicit long-range electrostatics. PET-MAD's energies favour large dipoles more than r²SCAN's do, so it probably exaggerates differences between layers. The slab's free faces can set its gap. The melt's height is fixed by an assumed volume for each oxide, which the added thickness mostly repeats.", "note": "This is one small glass. Its step scatters from glass to glass by 0.6 to 1.2 V, depending on the layer, so only the mean of many is a prediction. A state's shares are as the DFT code divides it among the atoms, and another division would give other shares.", "zero_of_the_shifts": "The blank only adds HfO₂ to HfO₂, which should shift nothing, yet its vacuum step lies 0.26 ± 0.05 V from that of the stack with no layer, for an unknown cause. So the zero of these shifts is unsure by about that much, and those from the blank were mostly more negative than the measured ones.", "threshold_shift_of_all_cells_V": {"mean": -0.837, "standard_error": 0.093, "cells": 128, "mean_from_the_stack_with_no_layer": -0.572}, "r2SCAN": {"vacuum_step_hafnia_less_silica_eV": -0.736, "slab_gap_eV": 4.171, "highest_filled_state_shares": {"O": 0.95, "Si": 0.0, "Hf": 0.04, "Cs": 0.0, "Ta": 0.0}, "lowest_empty_state_shares": {"O": 0.31, "Si": 0.0, "Hf": 0.03, "Cs": 0.01, "Ta": 0.65}, "threshold_shift_V": -1.125, "largest_force_left_eV_per_angstrom": 0.243, "dopants": {"Cs": {"effective_coordination_number": 8.23, "oxygen_bond_angstrom": 3.242, "share_of_its_oxygens_on_Si": 0.24, "share_of_its_oxygens_on_Hf": 0.41}, "Ta": {"effective_coordination_number": 4.38, "oxygen_bond_angstrom": 1.913, "share_of_its_oxygens_on_Si": 0.1, "share_of_its_oxygens_on_Hf": 0.43}}, "Si_O_Si_bridges": 47, "oxygens_on_one_Si": 2, "O_O_bonds": 0}, "structure_from_the_learned_potentials": {"cell_angstrom": [10.5, 10.5, 30.0], "elements": "O O O O Si O Si O O O O O Si O O Si Si Si O Si Si O O O Si O Si O O Si O O O Si O O O O O Si Si O O Si O O O O O Si Si O O O O O O Si Si O Si O O O Si Si O O Si O O Si O Hf Hf O O O O O O O O O O O O Hf O O Hf Hf O O O Hf Hf O O Hf O Hf Hf O Hf Hf Hf Hf O O Hf O Hf O O O O O O O O O O Hf O O O O Hf Hf Hf Hf O O O O Hf O Hf O O Hf O O O O O Cs O O O Cs O O Ta O Ta O Ta O O O Ta O O Ta O Ta", "tags": "010011110010000101000110111100010010000011101100100010111111000110101101212112222211122112221222111211121121112222121111211121222112122222212111111111111111111111111111", "positions_angstrom": [[7.958, 3.794, 7.652], [6.071, 8.47, 10.059], [5.118, 6.359, 5.352], [9.864, 5.05, 6.101], [2.878, 9.742, 9.524], [0.78, 2.839, 9.781], [3.441, 4.539, 11.039], [6.285, 10.068, 12.09], [9.252, 0.925, 7.803], [0.346, 1.408, 5.67], [4.924, 4.17, 11.597], [6.62, 9.999, 7.666], [1.799, 3.466, 8.614], [5.679, 4.941, 7.44], [5.818, 0.955, 5.493], [0.222, 7.723, 12.064], [1.825, 1.175, 6.348], [5.962, 8.51, 11.681], [1.164, 7.209, 6.559], [4.845, 2.131, 6.043], [5.746, 4.946, 5.808], [6.517, 3.658, 9.701], [6.719, 2.231, 11.846], [1.703, 10.051, 6.353], [0.894, 1.344, 10.408], [4.567, 7.97, 12.361], [8.094, 6.366, 11.77], [7.475, 4.856, 11.921], [5.318, 7.782, 7.681], [0.31, 5.913, 7.133], [3.46, 8.271, 6.007], [2.504, 4.053, 12.279], [8.858, 8.914, 8.832], [5.643, 9.071, 8.615], [2.833, 8.848, 10.839], [2.117, 8.838, 8.432], [7.311, 4.863, 5.343], [4.976, 3.59, 5.291], [1.847, 2.175, 7.636], [2.095, 8.552, 6.833], [9.409, 7.494, 9.398], [10.44, 9.22, 12.564], [7.662, 0.525, 9.997], [9.296, 1.217, 6.174], [9.53, 6.66, 12.523], [3.09, 3.894, 9.558], [4.357, 10.012, 8.933], [9.771, 6.56, 8.158], [8.268, 6.661, 10.19], [6.4, 3.652, 8.124], [5.002, 7.804, 6.081], [8.697, 2.614, 5.598], [0.145, 7.704, 10.428], [8.28, 0.032, 5.624], [10.252, 0.281, 9.985], [8.671, 0.619, 12.44], [3.37, 6.158, 10.872], [8.938, 0.023, 9.1], [7.331, 0.747, 11.582], [1.727, 7.268, 12.526], [6.719, 10.214, 6.028], [3.318, 1.574, 5.77], [5.481, 2.404, 7.554], [0.754, 1.29, 12.021], [10.22, 0.306, 12.828], [8.514, 4.124, 6.155], [2.291, 0.687, 9.902], [6.064, 8.851, 5.404], [6.444, 3.736, 11.296], [7.059, 7.497, 12.33], [1.253, 4.799, 7.865], [3.117, 7.53, 11.701], [6.31, 2.428, 22.885], [8.855, 9.414, 20.623], [7.774, 2.426, 24.278], [2.44, 0.752, 20.659], [10.14, 4.156, 21.016], [1.056, 5.928, 22.888], [1.057, 9.433, 22.885], [1.059, 2.431, 22.894], [9.032, 9.441, 22.687], [3.821, 7.682, 24.644], [7.463, 9.386, 19.109], [4.947, 0.73, 21.041], [1.37, 4.644, 17.159], [6.627, 4.174, 24.707], [3.784, 9.442, 22.688], [0.974, 0.631, 19.201], [4.929, 4.184, 20.909], [3.819, 4.18, 24.654], [5.197, 7.676, 23.178], [7.779, 5.925, 24.276], [1.135, 7.69, 17.238], [1.382, 7.681, 24.697], [9.035, 2.429, 22.695], [5.191, 0.678, 23.177], [6.181, 4.484, 19.032], [7.456, 6.168, 18.984], [2.415, 7.69, 20.796], [10.441, 0.681, 23.18], [7.671, 7.672, 20.999], [6.278, 7.754, 19.571], [3.532, 9.443, 20.565], [6.632, 7.676, 24.703], [3.587, 5.942, 20.594], [6.299, 0.564, 19.508], [7.779, 9.43, 24.274], [3.638, 2.452, 20.458], [10.219, 0.703, 20.974], [5.076, 2.297, 18.905], [2.529, 5.928, 24.274], [6.306, 9.428, 22.888], [2.528, 2.43, 24.282], [9.066, 4.18, 24.651], [7.675, 0.695, 20.949], [1.375, 0.678, 24.706], [2.782, 5.568, 15.04], [0.433, 4.046, 14.302], [9.061, 2.386, 16.013], [2.356, 6.037, 18.937], [9.066, 0.678, 24.652], [10.166, 7.642, 21.021], [2.41, 4.126, 20.582], [8.831, 5.896, 20.551], [6.624, 0.678, 24.703], [10.243, 9.414, 19.179], [3.817, 0.681, 24.65], [1.378, 4.182, 24.709], [10.444, 7.681, 23.175], [8.922, 2.419, 20.532], [0.953, 7.696, 19.301], [10.443, 4.178, 23.183], [7.658, 4.085, 20.407], [9.034, 5.931, 22.691], [9.071, 7.682, 24.644], [3.786, 5.926, 22.691], [2.528, 9.433, 24.272], [3.784, 2.433, 22.696], [5.191, 4.175, 23.182], [5.0, 9.433, 19.166], [6.308, 5.924, 22.892], [0.992, 4.205, 19.104], [4.918, 7.697, 21.099], [7.795, 0.303, 16.685], [2.901, 2.673, 15.392], [7.03, 4.068, 17.308], [10.268, 5.898, 19.11], [9.34, 5.909, 15.962], [10.396, 2.45, 19.056], [0.737, 0.136, 17.121], [2.252, 9.404, 18.945], [5.875, 9.156, 15.277], [5.606, 1.981, 16.253], [7.746, 1.924, 18.775], [9.645, 0.134, 16.008], [4.115, 4.358, 17.319], [2.372, 9.099, 16.692], [9.355, 8.959, 15.561], [3.85, 2.168, 16.983], [2.496, 2.341, 18.588], [2.278, 9.204, 14.955], [3.68, 7.593, 16.853], [2.923, 5.769, 16.992], [4.974, 6.14, 19.11], [3.526, 0.34, 16.943], [2.156, 4.005, 14.189], [10.384, 0.708, 14.355], [7.486, 2.248, 16.872]]}, "structure_after_r2SCAN": {"cell_angstrom": [10.5, 10.5, 30.0], "elements": "O O O O Si O Si O O O O O Si O O Si Si Si O Si Si O O O Si O Si O O Si O O O Si O O O O O Si Si O O Si O O O O O Si Si O O O O O O Si Si O Si O O O Si Si O O Si O O Si O Hf Hf O O O O O O O O O O O O Hf O O Hf Hf O O O Hf Hf O O Hf O Hf Hf O Hf Hf Hf Hf O O Hf O Hf O O O O O O O O O O Hf O O O O Hf Hf Hf Hf O O O O Hf O Hf O O Hf O O O O O Cs O O O Cs O O Ta O Ta O Ta O O O Ta O O Ta O Ta", "tags": "010011110010000101000110111100010010000011101100100010111111000110101101212112222211122112221222111211121121112222121111211121222112122222212111111111111111111111111111", "positions_angstrom": [[7.958, 3.794, 7.652], [6.074, 8.472, 10.056], [5.118, 6.359, 5.352], [9.864, 5.05, 6.101], [2.882, 9.738, 9.528], [0.799, 2.833, 9.793], [3.438, 4.514, 10.993], [6.306, 10.075, 12.086], [9.252, 0.925, 7.803], [0.346, 1.408, 5.67], [4.904, 4.131, 11.586], [6.62, 9.999, 7.666], [1.799, 3.466, 8.614], [5.679, 4.941, 7.44], [5.818, 0.955, 5.493], [0.227, 7.717, 12.053], [1.825, 1.175, 6.348], [5.972, 8.52, 11.677], [1.164, 7.209, 6.559], [4.845, 2.131, 6.043], [5.746, 4.946, 5.808], [6.524, 3.661, 9.699], [6.742, 2.237, 11.852], [1.703, 10.051, 6.353], [0.911, 1.339, 10.438], [4.574, 7.971, 12.347], [8.09, 6.365, 11.763], [7.451, 4.868, 11.923], [5.318, 7.782, 7.681], [0.31, 5.913, 7.133], [3.46, 8.271, 6.007], [2.415, 3.966, 12.117], [8.858, 8.914, 8.832], [5.643, 9.071, 8.615], [2.844, 8.829, 10.828], [2.117, 8.838, 8.432], [7.311, 4.863, 5.343], [4.976, 3.59, 5.291], [1.847, 2.175, 7.636], [2.095, 8.552, 6.833], [9.404, 7.493, 9.398], [10.434, 9.206, 12.565], [7.694, 0.529, 10.014], [9.296, 1.217, 6.174], [9.531, 6.653, 12.507], [3.123, 3.896, 9.494], [4.357, 10.012, 8.933], [9.771, 6.56, 8.158], [8.262, 6.659, 10.185], [6.4, 3.652, 8.124], [5.002, 7.804, 6.081], [8.697, 2.614, 5.598], [0.141, 7.707, 10.418], [8.28, 0.032, 5.624], [10.28, 0.282, 9.98], [8.696, 0.628, 12.466], [3.399, 6.139, 10.86], [8.958, 0.024, 9.11], [7.361, 0.755, 11.601], [1.726, 7.24, 12.486], [6.719, 10.214, 6.028], [3.318, 1.574, 5.77], [5.481, 2.404, 7.554], [0.772, 1.265, 12.056], [10.231, 0.286, 12.881], [8.514, 4.124, 6.155], [2.306, 0.685, 9.922], [6.064, 8.851, 5.404], [6.436, 3.732, 11.296], [7.071, 7.51, 12.324], [1.253, 4.799, 7.865], [3.126, 7.508, 11.688], [6.443, 2.271, 22.701], [8.925, 9.25, 20.46], [7.908, 2.268, 24.094], [2.538, 0.586, 20.451], [10.319, 3.991, 20.825], [1.19, 5.771, 22.704], [1.191, 9.275, 22.701], [1.193, 2.274, 22.71], [9.166, 9.284, 22.503], [3.954, 7.525, 24.46], [7.553, 9.122, 18.946], [5.094, 0.567, 20.801], [1.179, 4.522, 16.993], [6.76, 4.016, 24.523], [3.917, 9.285, 22.504], [0.984, 0.478, 19.057], [5.072, 3.935, 20.697], [3.953, 4.023, 24.47], [5.33, 7.519, 22.994], [7.913, 5.768, 24.092], [1.028, 7.539, 17.073], [1.516, 7.524, 24.513], [9.169, 2.272, 22.511], [5.324, 0.521, 22.993], [6.444, 4.309, 19.057], [7.609, 5.979, 18.865], [2.545, 7.524, 20.589], [10.574, 0.524, 22.996], [7.765, 7.51, 20.865], [6.367, 7.55, 19.416], [3.652, 9.293, 20.346], [6.766, 7.519, 24.519], [3.679, 5.757, 20.381], [6.442, 0.369, 19.14], [7.913, 9.273, 24.09], [3.749, 2.235, 20.256], [10.325, 0.58, 20.813], [4.914, 1.934, 18.529], [2.663, 5.771, 24.09], [6.44, 9.27, 22.704], [2.661, 2.272, 24.098], [9.2, 4.023, 24.467], [7.821, 0.559, 20.572], [1.509, 0.521, 24.522], [2.52, 5.383, 14.794], [0.181, 3.89, 14.062], [8.474, 2.11, 15.523], [2.411, 5.867, 18.735], [9.2, 0.52, 24.468], [10.295, 7.502, 20.874], [2.55, 3.943, 20.355], [8.977, 5.801, 20.436], [6.757, 0.521, 24.519], [10.31, 9.234, 19.055], [3.951, 0.524, 24.466], [1.512, 4.025, 24.525], [10.578, 7.524, 22.991], [8.945, 2.328, 20.385], [1.034, 7.532, 19.16], [10.577, 4.02, 22.999], [7.81, 4.081, 20.563], [9.167, 5.774, 22.507], [9.205, 7.525, 24.46], [3.92, 5.769, 22.507], [2.662, 9.276, 24.088], [3.918, 2.276, 22.512], [5.325, 4.017, 22.998], [5.084, 9.236, 18.918], [6.441, 5.767, 22.708], [1.02, 4.015, 18.972], [5.023, 7.546, 20.914], [7.609, 0.479, 17.25], [2.637, 2.479, 15.191], [6.85, 4.124, 17.058], [10.359, 5.762, 18.974], [9.249, 5.94, 15.812], [10.304, 2.288, 18.848], [0.528, 0.027, 16.999], [2.294, 9.259, 18.736], [5.755, 9.176, 15.229], [5.397, 1.9, 15.918], [7.408, 2.37, 18.788], [9.397, 0.278, 16.008], [3.878, 4.17, 16.985], [2.251, 8.925, 16.476], [8.766, 9.232, 15.479], [3.62, 2.023, 16.782], [2.368, 2.201, 18.38], [2.049, 9.057, 14.755], [3.547, 7.432, 16.556], [2.736, 5.604, 16.734], [5.091, 5.903, 18.955], [3.352, 0.184, 16.68], [1.909, 3.804, 13.984], [10.415, 0.642, 14.422], [7.076, 2.3, 16.7]]}, "run_times": ["melt and quench of 2 cells with the learned potential PET-MAD, 64 runs (168 atoms): 2,110 to 6,771 s each on 4 vCPUs (AMD EPYC, Intel Xeon).", "r²SCAN relaxation, 128 runs (168 atoms): 144 to 1,174 s each on 16 vCPUs (AMD EPYC, Intel Xeon).", "HSE06 single point, 4 runs (168 atoms): 467 to 1,101 s each on 16 vCPUs (AMD EPYC)."]}